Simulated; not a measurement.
{"formula": "Rb2SnBr5Cl", "space_group": "I4mm", "property": "orbital make-up of the electronic states", "method": {"name": "r²SCAN+rVV10, with Löwdin's projections of the states", "program": "our DFT code", "known_error": "In our tests on 61 crystals, our DFT code and VASP agreed within 0.05 eV on a centre and 1 point on a share nine times in ten, but another choice of orbitals often changes a share by 10 to 60% of itself, and typically moves a centre by 0.1 eV, or by 0.3 for an early metal's d and 0.7 for a metal's p."}, "notes": ["Our DFT code projects the states on free atoms' orbitals, made orthogonal by Löwdin's method, and our own script averages over energy, so counts and shares are approximate.", "A shell's centre is the mean energy of the middle 80% of its filled states, over all its element's atoms, and its marks are the means around their 10% and 90% points. Its count includes its share of the bonds, so a formally empty shell has one too.", "Energies are from the valence-band top, and states are counted down to −17 eV. A shell may have gaps between its marks, so its centre is a mean and needn't be a level. Weight in a distant band can pull a mark far out, and the centre too.", "The shares of the highest filled and the lowest empty state are means over any states that are degenerate with them. Those within 0.3 eV can differ, since a flatter band nearby can outweigh that state.", "The rest of the states lies in shells that aren't named, such as most elements' outer s, or in no orbital, as between the atoms. Most metals' empty p shells aren't projected on, so their neighbours' counts and shares take in part of that weight.", "These states are calculated without spin–orbit coupling, which would split Br 4p, Rb 4p and Sn 5p.", "The remaining notes are on the crystal's structure and ground state.", "The gap of a halide in r²SCAN+rVV10 is typically 25 to 35% too narrow, by our tests."], "values": {"filled_shells": {"Rb 4p": {"electrons_per_atom": 6.0, "centre_eV": -9.28, "lower_mark_eV": -9.3, "upper_mark_eV": -9.3}, "Sn 5s": {"electrons_per_atom": 1.1, "centre_eV": -7.54, "lower_mark_eV": -14.6, "upper_mark_eV": -6.4}, "Sn 5p": {"electrons_per_atom": 1.9, "centre_eV": null, "lower_mark_eV": null, "upper_mark_eV": -2.9}, "Br 4p": {"electrons_per_atom": 5.4, "centre_eV": -1.37, "lower_mark_eV": -3.3, "upper_mark_eV": -0.4}, "Cl 3p": {"electrons_per_atom": 5.5, "centre_eV": -1.87, "lower_mark_eV": -3.7, "upper_mark_eV": -0.8}}, "shares_within_0.3_eV_of_the_valence_band_top_percent": {"Br 4p": 95, "Cl 3p": 4, "the rest": 1}, "shares_within_0.3_eV_of_the_conduction_band_bottom_percent": {"Br 4p": 44, "Sn 5s": 40, "Cl 3p": 7, "the rest": 8}, "shares_of_the_highest_filled_state_percent": {"Br 4p": 100}, "shares_of_the_lowest_empty_state_percent": {"Br 4p": 43, "Sn 5s": 40, "Cl 3p": 7, "the rest": 10}}, "structure": {"cell": {"a": 7.458, "c": 10.429}, "sites": [["Rb", "4b", 0, 0.5, 0], ["Sn", "2a", 0, 0, 0.2489], ["Br", "2a", 0, 0, 0.4992], ["Br", "8c", 0.2476, 0.2476, 0.2498], ["Cl", "2a", 0, 0, 0.0133]], "relaxed_in": "r²SCAN+rVV10", "starting_structure": "a calculated one from the Alexandria database"}, "ground_state": {"method": "r²SCAN+rVV10", "program": "our DFT code", "energy_above_hull_meV_per_atom": 3, "magnetic_order": "none"}, "notes_on_the_results": {"notes": ["Part of Sn 5p lies far down, among the s bands, which pull its lower mark down to −14.0 eV, and can pull its centre too, which comes out at −6.15 eV, so neither is given as a value.", "The highest energy at which Rb 4p holds most of the states is −9.24 eV, and the next band begins 2.40 eV above that."]}, "run_times": {"this_property": ["Our DFT code, r²SCAN+rVV10 single point with density of states (9 atoms, 5×5×5 k-mesh, 11×11×11 k-mesh for the density of states): 16 s on 16 vCPUs (AMD EPYC)."]}}